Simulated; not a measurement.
{"formula": "CaWO4", "space_group": "I4_1/a", "property": "the band gap in LAK, TASK, mTASK or HLE17, semilocal stand-ins for a hybrid", "method": {"name": "a meta-GGA made for gaps, starting from the crystal as relaxed in r²SCAN", "program": "VASP 6.6.1", "settings": {"functional": "LAK"}, "run_in": "LAK", "in_general": "Each meta-GGA is self-consistent on the ground state's structure and magnetic order, without spin–orbit coupling. In our tests against measured gaps, mean errors for s–p semiconductors and wide-gap insulators were: TASK +0.1 and −0.5 eV, mTASK +0.4 and +0.5, LAK −0.2 and −2.4, HLE17 −0.3 and −1.7, and r²SCAN −0.6 and −2.5. All were low for oxides with empty d shells, and TASK averaged −0.7 in oxides and fluorides. VASP gives the levels, and our own scripts find the band edges. Any check in GPAW calls Libxc through a wrapper of our own for LAK and HLE17, and makes some of its PAW files afresh."}, "values": {"band_gap_in_LAK_in_eV": 4.79, "excess_of_the_least_direct_gap_over_the_band_gap_in_LAK_in_eV": 0}, "structure": {"origin_choice": 2, "cell": {"a": 5.241, "c": 11.345}, "sites": [["Ca", "4a", 0, 0.25, 0.125], ["W", "4b", 0, 0.25, 0.625], ["O", "16f", 0.1539, 0.0086, 0.7109]], "relaxed_in": "r²SCAN", "starting_structure": "a measured one from the Crystallography Open Database"}, "notes_on_the_results": {"notes": ["Band gap in LAK, by VASP, on the structure that r²SCAN gave: 4.79 eV, direct, at Γ.", "Band gap in r²SCAN itself, by our DFT code in the ground state: 4.60 eV, direct, at Γ."]}, "run_times": {"this_calculation": ["VASP, LAK ground state and band-edge search (12 atoms, 75 k-points): 2.6 min on 16 vCPUs (Intel Xeon)."]}}